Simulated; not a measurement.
{"formula": "V2O5", "space_group": "C2/c", "property": "shifts of the vibrations at Γ with pressure", "method": {"name": "harmonic modes at Γ, from force constants by perturbation theory in r²SCAN, in cells with 2% less and more volume, with the shape and atoms relaxed", "program": "The DFT code, with our own scripts for the modes and their slopes", "known_error": "In our tests on 14 insulators without moments, half of 62 measured slopes, all under 10 cm⁻¹ per GPa, were met within 0.4, and nine in ten within 1.1."}, "notes": ["A Grüneisen parameter is −d ln ν/d ln V, and a slope is that times the frequency over the bulk modulus, both at zero pressure and 0 K.", "In our tests, two codes' Grüneisen parameters differed by up to 0.15 for lines above 170 cm⁻¹, and mostly by up to 0.4 for those from 90 to 150, and none under 90 was compared. For a line near 90 cm⁻¹ that pressure softens fast, they were −5.9 and −4.4.", "Polar modes are taken at their transverse frequencies.", "The cell's angles change too, so the axes' changes needn't add up to the volume's.", "The remaining notes are on the crystal's structure and ground state.", "A real form can lie above another if it is made at high pressure or temperature. DFT can also misrank two forms, as r²SCAN puts rutile above anatase, and hcp Co above bcc.", "The gap in r²SCAN is typically 20 to 30% too narrow, by our tests."], "caution": "The crystal's structure or ground state is in some doubt; see the notes after the results.", "structure": {"cell": {"a": 11.847, "b": 4.647, "c": 5.344, "beta": 103.82}, "sites": [["V", "8f", 0.1413, 0.239, 0.2401], ["O", "4e", 0, 0.1146, 0.25], ["O", "8f", 0.1094, 0.4378, 0.9822], ["O", "8f", 0.2039, 0.0679, 0.6327]], "relaxed_in": "r²SCAN", "starting_structure": "a calculated one from the Materials Project"}, "values": {"highest_mode_slope_cm-1_per_GPa": 1.8, "highest_mode_gruneisen_parameter": 0.22, "least_gruneisen_parameter_of_modes_from_50_cm-1": -0.01, "modes": [{"frequency_cm-1": 103, "symmetry": "Bg", "allowed_in": "Raman", "gruneisen_parameter": 4.9, "slope_cm-1_per_GPa": 4.1, "kinetic_energy_and_motion": "V 92%"}, {"frequency_cm-1": 146, "symmetry": "Bu", "allowed_in": "infrared", "gruneisen_parameter": 4.2, "slope_cm-1_per_GPa": 5.0, "kinetic_energy_and_motion": "O 61%, V 39%; stretches V–O"}, {"frequency_cm-1": 150, "symmetry": "Ag", "allowed_in": "Raman", "gruneisen_parameter": 1.5, "slope_cm-1_per_GPa": 1.8, "kinetic_energy_and_motion": "O 66%, V 34%"}, {"frequency_cm-1": 208, "symmetry": "Ag", "allowed_in": "Raman", "gruneisen_parameter": 2.97, "slope_cm-1_per_GPa": 5.0, "kinetic_energy_and_motion": "O 51%, V 49%"}, {"frequency_cm-1": 217, "symmetry": "Bg", "allowed_in": "Raman", "gruneisen_parameter": 0.49, "slope_cm-1_per_GPa": 0.9, "kinetic_energy_and_motion": "V 61%, O 39%"}, {"frequency_cm-1": 231, "symmetry": "Ag", "allowed_in": "Raman", "gruneisen_parameter": 1.02, "slope_cm-1_per_GPa": 1.9, "kinetic_energy_and_motion": "V 58%, O 42%"}, {"frequency_cm-1": 238, "symmetry": "Bu", "allowed_in": "infrared", "gruneisen_parameter": 2.13, "slope_cm-1_per_GPa": 4.1, "kinetic_energy_and_motion": "O 83%, V 17%"}, {"frequency_cm-1": 248, "symmetry": "Bg", "allowed_in": "Raman", "gruneisen_parameter": 2.24, "slope_cm-1_per_GPa": 4.5, "kinetic_energy_and_motion": "O 79%, V 21%"}, {"frequency_cm-1": 269, "symmetry": "Bu", "allowed_in": "infrared", "gruneisen_parameter": 1.73, "slope_cm-1_per_GPa": 3.8, "kinetic_energy_and_motion": "O 71%, V 29%"}, {"frequency_cm-1": 276, "symmetry": "Au", "allowed_in": "infrared", "gruneisen_parameter": 0.19, "slope_cm-1_per_GPa": 0.4, "kinetic_energy_and_motion": "O 56%, V 44%"}, {"frequency_cm-1": 292, "symmetry": "Bg", "allowed_in": "Raman", "gruneisen_parameter": 1.52, "slope_cm-1_per_GPa": 3.6, "kinetic_energy_and_motion": "O 75%, V 25%"}, {"frequency_cm-1": 292, "symmetry": "Au", "allowed_in": "infrared", "gruneisen_parameter": 0.3, "slope_cm-1_per_GPa": 0.7, "kinetic_energy_and_motion": "O 80%, V 20%"}, {"frequency_cm-1": 303, "symmetry": "Ag", "allowed_in": "Raman", "gruneisen_parameter": 1.08, "slope_cm-1_per_GPa": 2.7, "kinetic_energy_and_motion": "O 78%, V 22%"}, {"frequency_cm-1": 333, "symmetry": "Bg", "allowed_in": "Raman", "gruneisen_parameter": 0.97, "slope_cm-1_per_GPa": 2.6, "kinetic_energy_and_motion": "O 80%, V 20%"}, {"frequency_cm-1": 334, "symmetry": "Bu", "allowed_in": "infrared", "gruneisen_parameter": 0.13, "slope_cm-1_per_GPa": 0.4, "kinetic_energy_and_motion": "O 85%, V 15%"}, {"frequency_cm-1": 341, "symmetry": "Au", "allowed_in": "infrared", "gruneisen_parameter": 0.9, "slope_cm-1_per_GPa": 2.5, "kinetic_energy_and_motion": "O 72%, V 28%"}, {"frequency_cm-1": 343, "symmetry": "Ag", "allowed_in": "Raman", "gruneisen_parameter": 0.99, "slope_cm-1_per_GPa": 2.8, "kinetic_energy_and_motion": "O 82%, V 18%"}, {"frequency_cm-1": 379, "symmetry": "Au", "allowed_in": "infrared", "gruneisen_parameter": 0.07, "slope_cm-1_per_GPa": 0.2, "kinetic_energy_and_motion": "O 55%, V 45%"}, {"frequency_cm-1": 389, "symmetry": "Bg", "allowed_in": "Raman", "gruneisen_parameter": 0.83, "slope_cm-1_per_GPa": 2.6, "kinetic_energy_and_motion": "O 77%, V 23%"}, {"frequency_cm-1": 410, "symmetry": "Bu", "allowed_in": "infrared", "gruneisen_parameter": 0.18, "slope_cm-1_per_GPa": 0.6, "kinetic_energy_and_motion": "O 65%, V 35%"}, {"frequency_cm-1": 412, "symmetry": "Ag", "allowed_in": "Raman", "gruneisen_parameter": 0.41, "slope_cm-1_per_GPa": 1.4, "kinetic_energy_and_motion": "O 76%, V 24%"}, {"frequency_cm-1": 412, "symmetry": "Au", "allowed_in": "infrared", "gruneisen_parameter": 0.58, "slope_cm-1_per_GPa": 2.0, "kinetic_energy_and_motion": "O 88%"}, {"frequency_cm-1": 443, "symmetry": "Bu", "allowed_in": "infrared", "gruneisen_parameter": 0.21, "slope_cm-1_per_GPa": 0.8, "kinetic_energy_and_motion": "O 99%"}, {"frequency_cm-1": 443, "symmetry": "Ag", "allowed_in": "Raman", "gruneisen_parameter": 0.75, "slope_cm-1_per_GPa": 2.7, "kinetic_energy_and_motion": "O 97%"}, {"frequency_cm-1": 446, "symmetry": "Bg", "allowed_in": "Raman", "gruneisen_parameter": 1.5, "slope_cm-1_per_GPa": 5.5, "kinetic_energy_and_motion": "O 88%"}, {"frequency_cm-1": 460, "symmetry": "Au", "allowed_in": "infrared", "gruneisen_parameter": 1.65, "slope_cm-1_per_GPa": 6.2, "kinetic_energy_and_motion": "O 89%"}, {"frequency_cm-1": 472, "symmetry": "Bg", "allowed_in": "Raman", "gruneisen_parameter": 0.38, "slope_cm-1_per_GPa": 1.4, "kinetic_energy_and_motion": "O 98%"}, {"frequency_cm-1": 503, "symmetry": "Au", "allowed_in": "infrared", "gruneisen_parameter": 0.73, "slope_cm-1_per_GPa": 3.0, "kinetic_energy_and_motion": "O 80%, V 20%"}, {"frequency_cm-1": 516, "symmetry": "Bu", "allowed_in": "infrared", "gruneisen_parameter": 0.52, "slope_cm-1_per_GPa": 2.2, "kinetic_energy_and_motion": "O 80%, V 20%; stretches V–O"}, {"frequency_cm-1": 526, "symmetry": "Ag", "allowed_in": "Raman", "gruneisen_parameter": 0.66, "slope_cm-1_per_GPa": 2.9, "kinetic_energy_and_motion": "O 64%, V 36%"}, {"frequency_cm-1": 555, "symmetry": "Bg", "allowed_in": "Raman", "gruneisen_parameter": 0.86, "slope_cm-1_per_GPa": 3.9, "kinetic_energy_and_motion": "O 85%; stretches V–O"}, {"frequency_cm-1": 560, "symmetry": "Au", "allowed_in": "infrared", "gruneisen_parameter": 0.32, "slope_cm-1_per_GPa": 1.5, "kinetic_energy_and_motion": "O 53%, V 47%; stretches V–O"}, {"frequency_cm-1": 660, "symmetry": "Ag", "allowed_in": "Raman", "gruneisen_parameter": 0.43, "slope_cm-1_per_GPa": 2.3, "kinetic_energy_and_motion": "O 71%, V 29%; stretches V–O"}, {"frequency_cm-1": 702, "symmetry": "Bg", "allowed_in": "Raman", "gruneisen_parameter": 0.32, "slope_cm-1_per_GPa": 1.8, "kinetic_energy_and_motion": "O 81%, V 19%; stretches V–O"}, {"frequency_cm-1": 811, "symmetry": "Bu", "allowed_in": "infrared", "gruneisen_parameter": 0.49, "slope_cm-1_per_GPa": 3.2, "kinetic_energy_and_motion": "O 94%; stretches V–O"}, {"frequency_cm-1": 897, "symmetry": "Ag", "allowed_in": "Raman", "gruneisen_parameter": 0.05, "slope_cm-1_per_GPa": 0.4, "kinetic_energy_and_motion": "O 74%, V 26%; stretches V–O"}, {"frequency_cm-1": 897, "symmetry": "Bu", "allowed_in": "infrared", "gruneisen_parameter": -0.01, "slope_cm-1_per_GPa": -0.1, "kinetic_energy_and_motion": "O 75%, V 25%; stretches V–O"}, {"frequency_cm-1": 947, "symmetry": "Au", "allowed_in": "infrared", "gruneisen_parameter": 0.15, "slope_cm-1_per_GPa": 1.2, "kinetic_energy_and_motion": "O 85%, V 15%; stretches V–O"}, {"frequency_cm-1": 966, "symmetry": "Bg", "allowed_in": "Raman", "gruneisen_parameter": 0.22, "slope_cm-1_per_GPa": 1.8, "kinetic_energy_and_motion": "O 89%; stretches V–O"}], "bulk_modulus_GPa": 123, "percent_change_of_axes_for_1_percent_of_volume": {"a": 0.13, "b": 0.26, "c": 0.54}}, "measured": ["Measured on V2O5 (Pmmn): bulk modulus 50 GPa."], "ground_state": {"method": "r²SCAN", "program": "dft", "energy_above_hull_meV_per_atom": 49, "magnetic_order": "none"}, "notes_on_the_results": {"notes": ["A separate calculation of its harmonic spectrum, by frozen waves, found no imaginary mode at its own wavevectors.", "The remaining notes are on the crystal's structure and ground state.", "The crystal lies 49 meV per atom above another structure of this formula, one from our own calculations in space group P4/n.", "Another structure of this formula, a measured one (COD 2020756) in space group Pmmn, lies 37 meV per atom below the crystal."]}, "run_times": {"this_property": ["r²SCAN relaxation in a fixed cell, 7 runs (14 atoms, 280 k-points): from 9 s (2 steps) to 21 s (6 steps) on 16 vCPUs (AMD EPYC), summing to 1.9 min.", "r²SCAN DFPT Γ-point phonons with their ground state, 3 runs (14 atoms, 120 k-points): 20 to 28 s each on 16 vCPUs (AMD EPYC), summing to 72 s.", "Together these used 49 vCPU-minutes."]}}